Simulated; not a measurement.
{"formula": "Mg3Ni2Ga2", "space_group": "Pbcm", "property": "electric field gradients and quadrupole couplings", "method": {"name": "r²SCAN", "program": "our DFT code", "known_error": "In our tests on 74 crystals, 83 quadrupole couplings of various elements lay typically 10% from the measured ones, and within 25% four times in five, though small ones can be far off."}, "notes": ["The gradients are for atoms at rest. Vzz is the tensor's principal value of largest size. A coupling is the size of eQVzz/h, for the isotope's tabulated quadrupole moment Q (Stone, IAEA, INDC(NDS)-0833, 2021). A site's number counts its element's sites in the structure's order.", "The gradient at Ni is less sure than the known error says. In our repeats of gradients over 0.3 × 10²¹ V/m² that passed our other checks, our DFT code's and VASP's sizes differed by over a quarter at 17 of 48 sites of Ni and 12 of 44 of Ir, against 4% of all others."], "caution": "Some of these results are doubtful; see the notes after them.", "structure": {"cell": {"a": 5.207, "b": 7.006, "c": 12.479}, "sites": [["Mg", "4d", 0.1215, 0.2431, 0.25], ["Mg", "8e", 0.3585, 0.6038, 0.5975], ["Ni", "8e", 0.1373, 0.5387, 0.0908], ["Ga", "4c", 0.1455, 0.25, 0], ["Ga", "4d", 0.367, 0.5935, 0.25]], "relaxed_in": "r²SCAN", "starting_structure": "a calculated one from the Alexandria database"}, "values": {"sites": {"Mg1": {"Vzz_1e21_V_per_m2": 0.78, "asymmetry": 0.79, "isotope": "25Mg", "quadrupole_coupling_size_MHz": 3.75, "highest_NQR_line_MHz": 1.03}, "Mg2": {"Vzz_1e21_V_per_m2": -1.11, "asymmetry": 0.77, "isotope": "25Mg", "quadrupole_coupling_size_MHz": 5.34, "highest_NQR_line_MHz": 1.47}, "Ni": {"Vzz_1e21_V_per_m2": -2.94, "asymmetry": 0.6, "isotope": "61Ni", "quadrupole_coupling_size_MHz": 11.5, "highest_NQR_line_MHz": 6.1}, "Ga1": {"Vzz_1e21_V_per_m2": -9.18, "asymmetry": 0.27, "Vzz_axis": "at 21° to its shortest bond (to Ni)", "isotope": "69Ga", "quadrupole_coupling_size_MHz": 37.9, "highest_NQR_line_MHz": 19.2}, "Ga2": {"Vzz_1e21_V_per_m2": 10.4, "asymmetry": 0.75, "Vzz_axis": "at 85° to its shortest bond (to Ni)", "isotope": "69Ga", "quadrupole_coupling_size_MHz": 42.8, "highest_NQR_line_MHz": 23.3}}}, "ground_state": {"method": "r²SCAN", "program": "our DFT code", "energy_above_hull_meV_per_atom": 32, "magnetic_order": "none"}, "notes_on_the_results": {"notes": ["By Löwdin's projections, Ga1's p orbital along the axis of Vzz holds 1.05 electrons, and the two across it 1.02 each on average; Ga2's p orbital along the axis of Vzz holds 1.01 electrons, and the two across it 1.20 each on average. These counts move charge from anions to cations, so they compare only between sites with like neighbours, and to about 0.03 electron. In our tests an imbalance of under 0.2 electron followed the gradient poorly.", "At Mg1, Mg2 and Ni, a coarser mesh of k-points may change the gradient by up to a quarter, or by 0.04 × 10²¹ V/m² where it is small."]}, "run_times": {"this_property": ["Our DFT code, r²SCAN single point with electric field gradients, 2 runs (28 atoms): 25 s (120 k-points) and 34 s (210 k-points) on 16 vCPUs (Intel Xeon).", "Our DFT code, r²SCAN single point (28 atoms, 210 k-points): 68 s on 16 vCPUs (Intel Xeon).", "Together these used 34 vCPU-minutes."]}}